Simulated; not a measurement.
{"material": "amorphous Si₅₁B₃₂Ge₁₇ oxide", "nominal_atomic_percent": {"B": 11.27, "Ge": 5.99, "O": 64.79, "Si": 17.96}, "how_its_cells_were_made": "The learned potential PET-MAD-S 1.6 cooled 6 melts of about 100 atoms (starting temperature 4100 to 4500 K) at 110 to 120 K/ps, with its pressure corrected to DFT's, to 45% of their starting temperature, and then to 300 K in a few ps. VASP, in r²SCAN+rVV10 without spin, then relaxed each glass's atoms and volume at 0 K. Springs kept the hot anions from pairing. So fast a quench leaves more disorder than a real glass has, and the composition may really crystallise or unmix.", "cell": "Number 6 of 6. One cell's values scatter about the glass's.", "atoms_in_the_cell": {"B": 12, "Ge": 6, "O": 66, "Si": 18}, "structure": {"method": "A learned potential's quench, last relaxed in r²SCAN+rVV10 by our DFT code.", "cubic_cell_side_angstrom": 11.459, "positions_angstrom": {"B": [[11.06, 0.25, 7.96], [0.88, 3.86, 1.02], [7.56, 9.45, 8.02], [2.64, 7.48, 6.39], [1.96, 5.73, 8.1], [11.02, 7.38, 0.94], [8.84, 2.22, 5.88], [4.0, 3.43, 11.11], [7.62, 1.85, 10.9], [9.83, 9.91, 8.93], [4.57, 7.43, 4.92], [10.64, 6.84, 5.59]], "Ge": [[2.52, 3.15, 8.6], [6.39, 4.0, 0.32], [1.49, 6.18, 10.79], [8.49, 4.01, 9.75], [6.23, 9.06, 0.95], [0.12, 1.57, 5.65]], "O": [[3.82, 6.92, 5.96], [5.05, 1.84, 5.75], [8.23, 5.04, 8.41], [7.59, 1.7, 5.7], [6.57, 3.58, 4.22], [10.81, 5.48, 5.79], [6.09, 4.6, 1.9], [7.78, 9.58, 0.39], [9.82, 7.57, 6.4], [4.25, 8.62, 4.31], [0.01, 6.67, 2.01], [8.57, 0.93, 11.21], [7.35, 8.31, 7.29], [0.79, 0.92, 4.18], [5.39, 8.05, 11.24], [0.89, 2.65, 8.83], [4.19, 8.9, 9.02], [5.22, 10.49, 1.15], [4.66, 11.23, 10.11], [10.27, 1.3, 8.43], [1.15, 5.58, 9.21], [3.16, 9.47, 11.35], [2.96, 0.46, 5.54], [6.56, 10.06, 8.7], [3.1, 1.4, 3.02], [9.68, 9.21, 10.08], [2.11, 8.58, 5.75], [9.86, 1.43, 5.5], [1.14, 5.29, 3.95], [10.62, 3.56, 3.81], [1.93, 6.91, 7.41], [7.81, 5.97, 6.1], [6.75, 2.27, 0.4], [7.64, 2.47, 9.66], [11.13, 1.42, 10.92], [7.83, 8.14, 4.71], [2.03, 7.75, 3.26], [3.0, 0.54, 0.6], [10.18, 10.7, 0.76], [8.81, 10.0, 8.03], [6.52, 8.15, 2.38], [2.34, 10.34, 3.6], [5.02, 4.26, 10.73], [3.06, 6.93, 10.58], [4.57, 11.12, 7.42], [9.0, 3.51, 6.37], [6.46, 3.82, 6.8], [10.17, 3.63, 9.86], [0.74, 3.22, 5.8], [11.22, 7.45, 4.52], [3.04, 3.05, 10.25], [3.34, 1.92, 7.74], [7.76, 5.93, 3.33], [0.48, 0.44, 6.94], [4.01, 2.93, 0.94], [11.01, 10.51, 8.61], [9.9, 8.13, 1.04], [1.46, 2.67, 1.42], [8.52, 3.66, 2.36], [11.0, 4.04, 1.27], [1.66, 4.82, 0.42], [5.63, 6.73, 4.48], [2.71, 4.65, 7.71], [7.83, 4.82, 11.15], [0.23, 7.3, 11.2], [10.07, 1.66, 1.88]], "Si": [[6.35, 2.74, 5.59], [6.93, 7.28, 3.66], [0.75, 6.79, 3.42], [3.93, 8.29, 10.53], [2.65, 8.9, 4.23], [10.98, 2.26, 9.53], [4.0, 0.97, 6.64], [7.25, 4.43, 3.02], [4.0, 10.85, 0.1], [2.32, 0.43, 4.07], [7.88, 4.59, 6.91], [0.11, 4.38, 4.85], [4.97, 10.33, 8.78], [2.88, 1.89, 1.49], [8.22, 7.54, 6.17], [10.07, 3.22, 2.33], [10.01, 0.82, 0.49], [9.37, 9.41, 0.19]]}}, "density": {"method": "The volume that VASP's r²SCAN+rVV10 gave after the learned potential's quench.", "known_error": "It was 4% from the measured density (root mean square) in 45 oxide glasses and dense films.", "g_per_cm3": 2.35}, "thermal_conductivity": {"method": "Calculated by the harmonic theory of Allen and Feldman, in r²SCAN+rVV10 without spin, by our plane-wave PAW DFT code. That relaxed the cell's atoms again at its volume, to 0.003 eV/Å, and found its force constants by perturbation theory, at 500 eV and Γ. They were interpolated to 4×4×4 wavevectors, with the long-ranged forces of the Born charges. A mode's diffusivity sums its couplings to the others by the heat flux, and we gave that sum's delta function a Gaussian's standard deviation of 1.6 meV, which is four spacings of the lower half of the modes. The modes have Bose–Einstein statistics, and the structure is frozen at every temperature. Anharmonicity, the long free paths of sound waves, any electrons' heat and a film's interfaces are left out.", "known_error": "It usually reads low, and it failed its check on films. For about 55 bulk oxide glasses at room temperature, it gave a median 0.8 of the measured value, and 0.65 to 1.1 for eight in ten. About a quarter of those were measured as diffusivities, which we multiplied by our own heat capacities. For 19 oxide and nitride films the median was 0.8 too, but that range was 0.5 to 1.6, and it predicted the changes between one laboratory's films no better than assuming none. In–Zn and In–Ga–Zn oxides read 0.45 to 0.75, and no oxide of Hf or Zr could be checked. Other temperatures are nearly unchecked, and the cold values can be much lower still, as Si₃N₄'s was at 100 K.", "at_300_k_w_per_m_k": 0.627, "along_x_y_and_z_at_300_k_w_per_m_k": [0.569, 0.618, 0.693], "by_temperature_w_per_m_k": {"100 K": 0.36, "150 K": 0.466, "200 K": 0.537, "250 K": 0.587, "300 K": 0.627, "400 K": 0.684, "500 K": 0.723, "600 K": 0.75}}, "dielectric_response": {"method": "Perturbation theory in r²SCAN+rVV10 by our DFT code, on a shifted 2×2×2 mesh, with the ions' part from the harmonic modes at Γ. One soft mode can dominate that part in a cell.", "known_error": "These weren't themselves checked against measurements. In 356 oxide cells both constants were a median 2% above those of a method in VASP, whose static constant erred by about 25% against measured oxides. That one was 1.6 to 1.8 times too high for five of nine films with much La or Zr, and only 0.4 to 0.6 of the four highest measured constants, those of Nb₂O₅, SrTa₂O₆, LaLuO₃ and a bismuth borate.", "electronic_dielectric_constant": 2.18, "static_dielectric_constant": 3.79, "mean_born_charges_e": {"B": 2.15, "Ge": 3.18, "O": -1.56, "Si": 3.22}}, "run_times": ["r²SCAN+rVV10 relaxation, perturbation theory with a field and Allen–Feldman sums in our DFT code (102 atoms): 437 s on 16 vCPUs (AMD EPYC)."]}